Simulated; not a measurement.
{"formula": "TiNI", "space_group": "Pmmn", "property": "effective masses", "method": {"name": "r²SCAN+rVV10 without spin–orbit coupling or phonons, as the bare bands' conductivity masses, averaged over each edge's carriers at 300 K", "program": "The DFT code and BoltzTraP2 26.3.1", "known_error": "Our tests don't cover masses that fail their checks, or that are from a gap under 0.1 eV."}, "notes": ["Values are capped at 50 mₑ. A heavier mass is only rough, and the interpolation's noise can make it far too light."], "caution": "Some of these results are doubtful; see the notes after them.", "values": {"electron_mass_mₑ": null, "hole_mass_mₑ": null}, "structure": {"origin_choice": 2, "cell": {"a": 3.521, "b": 3.928, "c": 9.026}, "sites": [["Ti", "2a", 0.25, 0.25, 0.0777], ["N", "2b", 0.25, 0.75, 0.0342], ["I", "2b", 0.25, 0.75, 0.6796]], "relaxed_in": "r²SCAN+rVV10", "starting_structure": "a measured one from the Crystallography Open Database"}, "ground_state": {"method": "r²SCAN+rVV10", "program": "dft", "energy_above_hull_meV_per_atom": 0, "magnetic_order": "none"}, "notes_on_the_results": {"notes": ["Carrier masses, by BoltzTraP2 on the DFT code's bands in r²SCAN+rVV10 without spin–orbit coupling, whose gap is 0.06 eV. They are averaged over the carriers in all of a band edge's valleys at 300 K, with one relaxation time. Below, k is in the reciprocal axes of the conventional cell. The figures in these notes are only a guide, and aren't given as values.", "Electrons, whose edge lies at the zone-boundary point k = (0, 0, 0.5): 0.17 mₑ along b, 0.21 along a and 90 along c, with a harmonic mean of 0.28. Within the layers the mass runs from 0.17 mₑ along b to 0.21 along a, with a harmonic mean of 0.19. Their band comes within 0.02 eV of that edge at Γ, where the gap counts as direct. Their density-of-states mass, with all bands and valleys, is 0.86 mₑ. At the edge's own wavevector, the next band lies 1.75 eV higher. Among the states within 0.1 eV of the edge, that vertical distance falls to about 1.53 eV.", "Holes, whose edge lies at Γ: 0.16 mₑ along a, 0.18 along b and 1.30 along c, with a harmonic mean of 0.24. Within the layers the mass runs from 0.16 mₑ along a to 0.18 along b, with a harmonic mean of 0.17. Their density-of-states mass, with all bands and valleys, is 0.28 mₑ. At the edge's own wavevector, the next band lies 0.72 eV lower. Among the states within 0.1 eV of the edge, that vertical distance falls to about 0.54 eV.", "With a gap under 0.1 eV the masses are unsure, since a slight error in the levels could close it, or change a light mass greatly.", "The remaining notes are on the crystal's structure and ground state.", "In r²SCAN+rVV10, a gap as narrow as this crystal's is often half the real one, or less."]}, "run_times": {"this_property": ["r²SCAN+rVV10 single point with band energies, 2 runs (6 atoms, 336 k-points): 6 s (bands at 1 k-point) and 14 s (bands at 90 k-points) on 4 vCPUs (AMD EPYC).", "r²SCAN+rVV10 single point with band energies, 5 runs (6 atoms, 336 k-points): from 6 s (bands at 183 k-points) to 7 s (bands at 320 k-points) on 16 vCPUs (AMD EPYC), summing to 33 s.", "BoltzTraP2, band interpolation and Boltzmann transport (6 atoms, 3 bands, 681 irreducible k-points): 34 s on 4 vCPUs (AMD EPYC).", "Together these used 12 vCPU-minutes."]}}